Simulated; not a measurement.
{"formula": "SrCdIn2Cl6", "space_group": "P4mm", "property": "effective masses", "method": {"name": "r²SCAN+rVV10 without spin–orbit coupling or phonons, as the bare bands' conductivity masses, averaged over each edge's carriers at 300 K", "program": "The DFT code and BoltzTraP2 26.3.1", "known_error": "In our tests against HSE06 with spin–orbit coupling, r²SCAN's mean masses were 8% off for the electrons of 12 semiconductors and 13% off for the holes of nine, which were mostly too light."}, "notes": ["A carrier's mass is the harmonic mean over directions.", "The distance to the next band is the least at one k-point, among the states within 0.1 eV of the edge.", "Spin–orbit coupling on its heavy atoms can change the masses markedly.", "Spin–orbit coupling splits a degenerate valence top, and can make the holes' density-of-states mass lighter.", "The remaining notes are on the crystal's structure and ground state.", "The gap of a halide in r²SCAN+rVV10 is typically 25 to 35% too narrow, by our tests."], "values": {"electron_mass_mₑ": 0.59, "electron_masses_by_direction_mₑ": {"in the ab plane": 0.61, "along c": 0.56}, "electron_density_of_states_mass_mₑ": 0.58, "effective_density_of_conduction_states_at_300_K_per_cm3": 1.1e+19, "conduction_bottom_at": "Z", "distance_to_the_next_conduction_band_eV": 1.49, "hole_mass_mₑ": 1.9, "hole_masses_by_direction_mₑ": {"in the ab plane": 1.4, "along c": 7.7}, "hole_density_of_states_mass_mₑ": 3.5, "effective_density_of_valence_states_at_300_K_per_cm3": 1.7e+20, "valence_top_at": "M", "distance_to_the_next_valence_band_eV": 0.0}, "structure": {"cell": {"a": 7.423, "c": 5.677}, "sites": [["Sr", "1a", 0, 0, 0], ["Cd", "1b", 0.5, 0.5, 0.0046], ["In", "2c", 0.5, 0, 0.5767], ["Cl", "1a", 0, 0, 0.4866], ["Cl", "1b", 0.5, 0.5, 0.4382], ["Cl", "4d", 0.262, 0.262, 0.8918]], "relaxed_in": "r²SCAN+rVV10", "starting_structure": "a calculated one from the Alexandria database"}, "ground_state": {"method": "r²SCAN+rVV10", "program": "dft", "energy_above_hull_meV_per_atom": 99, "magnetic_order": "none"}, "notes_on_the_results": {"notes": ["Two bands meet at the valence top, to within 5 meV."]}, "run_times": {"this_property": ["r²SCAN+rVV10 single point with band energies (10 atoms, 36 k-points, bands at 27 k-points): 17 s on 4 vCPUs (Intel Xeon).", "r²SCAN+rVV10 single point with band energies, 4 runs (10 atoms, 36 k-points): from 20 s (bands at 148 k-points) to 35 s (bands at 320 k-points) on 16 vCPUs (Intel Xeon), summing to 1.8 min.", "BoltzTraP2, band interpolation and Boltzmann transport (10 atoms, 3 bands, 327 irreducible k-points): 5 s on 4 vCPUs (AMD EPYC).", "Together these used 30 vCPU-minutes."]}}